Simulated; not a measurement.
{"formula": "Ni5Zn", "space_group": "Cmmm", "property": "Bader charges", "method": {"name": "r²SCAN, with Bader's analysis of the density", "program": "our DFT code", "known_error": "In our tests on over 100 crystals, our DFT code's and VASP's mean charges of an element differed by 0.01 e in the median, and by about 0.3 e at most, in perchlorates, where our DFT code's match a calculation with all the electrons."}, "notes": ["A Bader charge is not an oxidation state: in a salt it's usually smaller, and in an alloy it also counts how the atoms share the space.", "Our own script averages the atoms' charges, and gives any maximum of the density on a bond between two like atoms of a non-metal or metalloid to those atoms.", "Electrons between the atoms, as in an electride, count as an atom's unless the density has a maximum there.", "The remaining notes are on the crystal's structure and ground state.", "r²SCAN can give a metal moments that are too large, or that the real one lacks, and can choose the wrong order."], "structure": {"cell": {"a": 3.515, "b": 10.533, "c": 3.514}, "sites": [["Ni", "2a", 0, 0, 0], ["Ni", "4i", 0, 0.3307, 0], ["Ni", "4j", 0, 0.1692, 0.5], ["Zn", "2c", 0.5, 0, 0.5]], "relaxed_in": "r²SCAN", "starting_structure": "a calculated one from the Alexandria database"}, "values": {"mean_charges_e": {"Ni": -0.06, "Zn": 0.31}, "mean_basin_volumes_Å3": {"Ni": 10.9, "Zn": 10.4}}, "ground_state": {"method": "r²SCAN", "program": "our DFT code", "energy_above_hull_meV_per_atom": 17, "magnetic_order": "ferromagnetic"}, "run_times": {"this_property": ["Our DFT code, r²SCAN single point with Bader charges (6 atoms, 1,344 k-points, spin-polarised): 92 s on 4 vCPUs (AMD EPYC)."]}}